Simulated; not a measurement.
{"formula": "Zr2IBr5", "space_group": "Amm2", "property": "relaxed structure and formation energy", "method": {"name": "r²SCAN+rVV10", "program": "dft", "known_error": "On crystals of molecules or chains in our tests, it missed measured formation enthalpies by 0.07 eV per atom and volumes by 3% on average. Its competing phases and elements may have used any of our builds. Put on one zero, their energies agreed within 0.13 meV per atom in nine of ten, but about one magnetic run in fifty ended in another state."}, "notes": ["A learned potential took the relaxation's first steps, and DFT finished it. No distortion of lower symmetry was looked for, except any that an order of spins or orbitals brings, so the crystal may be unstable against one.", "The values with spin–orbit coupling rest on a further run, with no atom moved. All the others leave it out.", "The hull is built from a list of measured and predicted phases of these elements, in the same method. Most of those were relaxed by a learned potential and then loosely by DFT, which in a few left the potential's cell as it was.", "In our tests the cohesive energies of 22 transition metals missed by 0.4 eV per atom on average, and a compound carries its elements' errors in proportion.", "A label such as Br1 counts that element's sites, in the structure's order.", "Our list of phases has no other structure of this formula, so none was compared."], "caution": "Some of these results are doubtful; see the notes after them.", "values": {"formation_energy_eV_per_atom": -1.504, "energy_above_hull_meV_per_atom": 3, "cohesive_energy_eV_per_atom": 4.11, "band_gap_eV": 0.27, "gap_is_direct": false, "least_direct_gap_eV": 0.41, "density_g_per_cm3": 4.55, "volume_Å3_per_atom": 32.35, "magnetic_order": "none", "formation_energy_with_spin_orbit_eV_per_atom": -1.498, "band_gap_with_spin_orbit_eV": 0.26, "least_direct_gap_with_spin_orbit_eV": 0.4, "dimensions_of_bonding": 1, "is_polar": true, "nearest_neighbours_Å": {"Zr–Br": 2.68, "Zr–I": 2.87}, "neighbours": {"Zr": "5 Br (2 at 2.68, 2 at 2.72 and 1 at 2.73 Å), 1 I at 2.87 Å and 2 Zr at 3.02 and 3.28 Å [ZrBr₅I octahedron, angles 87 to 94°]", "I": "2 Zr at 2.87 Å (63° apart)", "Br1": "2 Zr at 2.73 Å (74° apart)", "Br2": "2 Zr at 2.68 Å (68° apart)", "Br3": "2 Zr at 2.72 Å (74° apart)"}, "lowest_mixture_of_other_formulas": [{"formula": "ZrBr3", "space_group": "Pmmn", "share_of_atoms": 0.833, "formation_energy_eV_per_atom": -1.587}, {"formula": "ZrI3", "space_group": "Pmmn", "share_of_atoms": 0.167, "formation_energy_eV_per_atom": -1.113, "structure_is_from": "the Materials Project"}], "energy_above_that_mixture_meV_per_atom": 3}, "structure": {"cell": {"a": 6.295, "b": 11.693, "c": 7.031}, "sites": [["Zr", "4c", 0.2396, 0, 0], ["I", "2a", 0, 0, 0.347], ["Br", "2b", 0.5, 0, 0.6894], ["Br", "4d", 0, 0.1626, 0.8383], ["Br", "4e", 0.5, 0.1633, 0.1458]], "relaxed_in": "r²SCAN+rVV10", "before_relaxation": {"source": "a calculated one from the Open Quantum Materials Database", "space_group": "Amm2", "cell": {"a": 6.315, "b": 12.106, "c": 7.22}, "sites": [["Zr", "4c", 0.2502, 0, 0], ["I", "2a", 0, 0, 0.3379], ["Br", "2b", 0.5, 0, 0.6914], ["Br", "4d", 0, 0.1569, 0.8435], ["Br", "4e", 0.5, 0.1594, 0.1486]]}}, "notes_on_the_results": {"notes": ["With a gap as narrow as this crystal's, r²SCAN+rVV10 can put the wrong valley lowest, as it does in Ge.", "Through its 1 I and 5 Br, Zr shares faces with 2 Zr.", "The strongest bonds, judged by their lengths, form chains, and the shortest contact between those is I–Br at 3.94 Å.", "The formation energy is relative to ω-Zr (lower in r²SCAN+rVV10 than its usual form), solid I₂ and solid Br₂.", "No lower state came from starting with parallel or opposed spins.", "The band gap is indirect, from the zone-boundary point k = (0.5, 0.5, 0.5) to the zone-boundary point k = (0, 0.5, 0.5). The least direct gap lies at the zone-boundary point k = (0.5, 0.5, 0.5). Here k is in the reciprocal axes of the conventional cell.", "Spin–orbit coupling changes the gap by at most a third, and on average narrows the direct gaps by under a third of the least one, so the bands are taken not to be inverted by it.", "In r²SCAN+rVV10, a gap as narrow as this crystal's is often half the real one, or less."]}, "run_times": {"relaxation_and_ground_state": ["The learned potential PET-MAD, first guess at the structure, which DFT may not use (8 atoms): 11 s on 4 vCPUs (Intel Xeon).", "r²SCAN+rVV10 single point, 6 runs (8 atoms): from 5 s (48 k-points, light settings) to 26 s (48 k-points, spin-polarised, light settings) on 4 vCPUs (Intel Xeon), summing to 76 s.", "r²SCAN+rVV10 relaxation, 2 runs (8 atoms): 6 s (72 k-points, 7 steps) and 14 s (160 k-points, 8 steps) on 16 vCPUs.", "r²SCAN+rVV10 single point with band energies (8 atoms, 96 k-points, bands at 101 k-points): 8 s on 16 vCPUs (AMD EPYC).", "r²SCAN+rVV10 single point with band energies (8 atoms, 96 k-points, bands at 40 k-points): 17 s on 4 vCPUs (Intel Xeon).", "r²SCAN+rVV10+SOC single point with band energies, 2 runs (8 atoms, 48 k-points): 11 s (with a search for the band edges over many further k-points) and 14 s (bands at 10 k-points) on 16 vCPUs (Intel Xeon).", "Together these used 21 vCPU-minutes."]}}